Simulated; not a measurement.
{"material": "amorphous SiO₂/largely crystalline HfO₂ with an oxide layer of 50% Ag and 50% Tl", "family": "dipole layers between amorphous silica and largely crystalline hafnia", "design": {"dopant": "Ag", "codopant": "Tl", "share": 50}, "added_cations_1e14_per_cm2": {"Ag": 3.63, "Tl": 3.63}, "method": "Learned potentials made this structure. NEP89 quenched the two films, and PET-MAD relaxed them, and then, with every mass set to 25 u, melted the middle of the stack at 5000 K, held it at 3200 K for 4.5 ps, cooled it to 1400 K in 9 ps and then to 100 K, and relaxed it. r²SCAN at 500 eV (PAW, Γ point, dipole correction) then relaxed it for up to 12 steps, towards 0.12 eV/Å. Atoms tagged 0 stayed where the potentials put them, and those tagged 2 moved as one body. The undoped stacks' and crystalline oxides' values were calculated beforehand in the DFT code, with the same PAW files. A threshold shift is the vacuum step of a blank, which is the same stack with a layer of HfO₂, less this stack's.", "check_against_measurements": "This method missed its check: for six elements, differences between mean shifts were 0.32 V off, where 0.25 was allowed and predicting no change gives 0.44. That supports a large change's direction, and not its size. The other quantities are unchecked. No measured shift was compared for Ag. No measured shift was compared for Tl.", "limits": "There is no silicon channel, gate metal or fixed charge, and the layer was put at the interface by hand. The potentials have no explicit long-range electrostatics. PET-MAD's energies favour large dipoles more than r²SCAN's do, so it probably exaggerates differences between layers. The slab's free faces can set its gap. The melt's height is fixed by an assumed volume for each oxide, which the added thickness mostly repeats.", "note": "This is one small glass. Its step scatters from glass to glass by 0.6 to 1.2 V, depending on the layer, so only the mean of many is a prediction. A state's shares are as the DFT code divides it among the atoms, and another division would give other shares.", "zero_of_the_shifts": "The blank only adds HfO₂ to HfO₂, which should shift nothing, yet its vacuum step lies 0.26 ± 0.05 V from that of the stack with no layer, for an unknown cause. So the zero of these shifts is unsure by about that much, and those from the blank were mostly more negative than the measured ones.", "threshold_shift_of_all_cells_V": {"mean": -0.949, "standard_error": 0.081, "cells": 123, "mean_from_the_stack_with_no_layer": -0.672}, "r2SCAN": {"vacuum_step_hafnia_less_silica_eV": -1.182, "slab_gap_eV": 2.828, "highest_filled_state_shares": {"O": 0.43, "Si": 0.01, "Hf": 0.02, "Ag": 0.47, "Tl": 0.07}, "lowest_empty_state_shares": {"O": 0.37, "Si": 0.01, "Hf": 0.11, "Ag": 0.3, "Tl": 0.21}, "threshold_shift_V": -0.436, "largest_force_left_eV_per_angstrom": 0.117, "dopants": {"Ag": {"effective_coordination_number": 3.32, "oxygen_bond_angstrom": 2.363, "share_of_its_oxygens_on_Si": 0.36, "share_of_its_oxygens_on_Hf": 0.64}, "Tl": {"effective_coordination_number": 4.05, "oxygen_bond_angstrom": 2.611, "share_of_its_oxygens_on_Si": 0.4, "share_of_its_oxygens_on_Hf": 0.73}}, "Si_O_Si_bridges": 45, "oxygens_on_one_Si": 6, "O_O_bonds": 0}, "structure_from_the_learned_potentials": {"cell_angstrom": [10.5, 10.5, 29.0], "elements": "O O O O Si O Si O O O O O Si O O Si Si Si O Si Si O O O Si O Si O O Si O O O Si O O O O O Si Si O O Si O O O O O Si Si O O O O O O Si Si O Si O O O Si Si O O Si O O Si O O Hf Hf O O O O O O O O O Hf Hf O Hf O Hf Hf Hf Hf O O Hf O Hf O O O O O O O O Hf Hf O Hf Hf Hf O O O Hf O O O O O O Hf O Hf O O O O O O Hf Hf O O O Hf O O O O Hf Hf Ag Ag O Tl O Tl Ag O O Tl Ag Tl", "tags": "101100001101111010111001000011101101111100010001011101000000111001010010112112121122211212111222212212111212222211222221211211111212212111122212111111111111", "positions_angstrom": [[2.804, 7.604, 10.682], [8.443, 6.073, 8.014], [6.776, 6.298, 12.511], [5.975, 0.756, 12.23], [9.724, 2.888, 8.495], [2.887, 0.908, 8.2], [4.263, 3.494, 7.167], [10.034, 6.24, 6.004], [0.794, 9.495, 10.194], [10.319, 0.87, 12.002], [4.219, 4.968, 6.501], [9.511, 6.468, 10.67], [3.445, 1.813, 9.41], [4.68, 5.884, 10.916], [1.036, 6.974, 12.446], [7.697, 0.242, 6.025], [9.866, 2.309, 11.348], [8.454, 5.959, 6.381], [9.489, 1.949, 9.8], [2.067, 3.705, 11.246], [5.384, 5.431, 12.318], [3.634, 6.554, 8.362], [2.22, 6.694, 6.198], [6.714, 2.205, 10.114], [1.938, 1.7, 7.113], [7.77, 4.581, 5.79], [6.352, 8.117, 6.284], [4.83, 7.526, 6.14], [7.633, 4.69, 10.11], [6.044, 0.802, 10.645], [8.33, 9.718, 15.962], [3.028, 2.708, 6.411], [8.908, 8.78, 9.18], [8.908, 5.491, 9.481], [8.655, 2.882, 7.308], [8.463, 2.891, 11.959], [3.559, 7.942, 13.236], [3.001, 3.811, 12.514], [2.347, 2.252, 10.5], [7.208, 3.432, 11.036], [7.491, 9.409, 8.668], [9.236, 10.458, 5.581], [0.541, 7.594, 8.099], [0.353, 9.882, 11.698], [6.641, 9.567, 5.552], [3.904, 3.24, 8.76], [10.012, 4.357, 9.13], [6.761, 9.993, 9.99], [6.643, 8.289, 7.867], [3.365, 6.226, 9.985], [7.623, 6.18, 13.916], [1.75, 9.505, 12.447], [7.672, 0.173, 7.659], [9.717, 8.777, 12.066], [0.144, 10.117, 7.866], [0.609, 8.67, 5.698], [5.844, 3.1, 6.996], [0.024, 8.908, 8.947], [0.727, 7.261, 6.498], [7.322, 1.73, 5.473], [9.944, 7.143, 12.112], [0.469, 3.463, 11.618], [2.302, 5.0, 10.236], [1.306, 0.767, 5.941], [0.179, 10.134, 6.236], [2.341, 7.958, 12.205], [0.671, 2.4, 7.914], [9.114, 6.675, 13.414], [3.73, 6.478, 6.765], [7.495, 7.1, 5.738], [4.519, 0.844, 10.086], [7.357, 3.101, 6.379], [3.041, 7.49, 16.103], [4.309, 5.385, 19.9], [7.297, 6.973, 23.099], [1.935, 5.656, 19.948], [6.839, 7.207, 14.975], [8.445, 1.723, 23.527], [9.724, 1.872, 19.941], [8.771, 3.474, 21.714], [7.169, 1.562, 19.061], [9.968, 8.696, 19.848], [3.195, 5.22, 23.525], [0.797, 3.47, 21.521], [0.758, 8.722, 23.48], [3.272, 2.632, 18.805], [8.034, 1.015, 17.139], [8.446, 8.721, 23.527], [8.274, 3.165, 19.438], [6.046, 3.475, 21.514], [4.572, 7.454, 14.85], [5.635, 0.012, 19.364], [9.026, 7.0, 19.182], [7.297, 3.473, 23.101], [3.201, 8.727, 23.524], [6.004, 8.724, 23.468], [4.637, 8.725, 21.994], [4.194, 2.421, 17.129], [9.888, 8.724, 22.005], [3.2, 1.724, 23.523], [5.256, 9.251, 15.461], [3.516, 3.473, 21.706], [4.148, 10.357, 17.896], [1.588, 9.454, 17.93], [7.315, 8.078, 19.022], [3.521, 6.974, 21.714], [6.601, 10.136, 17.653], [4.636, 1.725, 21.994], [7.3, 10.472, 23.1], [0.756, 1.725, 23.482], [9.888, 1.724, 22.006], [2.05, 3.472, 23.104], [0.438, 0.094, 19.195], [5.344, 7.256, 17.452], [8.769, 6.976, 21.709], [6.0, 5.224, 23.471], [2.05, 6.973, 23.105], [6.047, 6.972, 21.512], [0.799, 6.976, 21.52], [4.67, 1.683, 19.922], [3.52, 10.476, 21.707], [3.677, 1.36, 14.675], [8.867, 7.074, 17.198], [2.055, 10.473, 23.106], [4.718, 8.621, 19.791], [5.83, 6.664, 19.352], [7.485, 5.385, 19.359], [6.625, 1.618, 15.774], [9.865, 0.544, 17.637], [0.752, 5.228, 23.472], [8.545, 3.111, 17.502], [8.442, 5.226, 23.524], [4.634, 5.223, 21.996], [3.297, 8.494, 17.871], [6.004, 1.726, 23.468], [7.808, 4.769, 14.649], [2.248, 7.118, 18.867], [4.826, 0.737, 16.098], [10.259, 5.423, 19.829], [8.773, 10.473, 21.714], [0.799, 10.472, 21.525], [6.048, 10.472, 21.514], [7.183, 8.321, 16.791], [9.884, 5.226, 22.0], [2.245, 5.42, 16.582], [3.608, 0.658, 12.596], [4.734, 5.599, 13.802], [6.17, 4.301, 16.501], [1.908, 1.38, 19.13], [2.815, 3.51, 14.719], [6.266, 2.534, 13.842], [5.994, 3.905, 12.028], [2.138, 4.276, 18.591], [7.496, 9.745, 13.458], [10.39, 8.784, 16.677], [9.833, 4.792, 16.038]]}, "structure_after_r2SCAN": {"cell_angstrom": [10.5, 10.5, 29.0], "elements": "O O O O Si O Si O O O O O Si O O Si Si Si O Si Si O O O Si O Si O O Si O O O Si O O O O O Si Si O O Si O O O O O Si Si O O O O O O Si Si O Si O O O Si Si O O Si O O Si O O Hf Hf O O O O O O O O O Hf Hf O Hf O Hf Hf Hf Hf O O Hf O Hf O O O O O O O O Hf Hf O Hf Hf Hf O O O Hf O O O O O O Hf O Hf O O O O O O Hf Hf O O O Hf O O O O Hf Hf Ag Ag O Tl O Tl Ag O O Tl Ag Tl", "tags": "101100001101111010111001000011101101111100010001011101000000111001010010112112121122211212111222212212111212222211222221211211111212212111122212111111111111", "positions_angstrom": [[2.679, 7.543, 10.67], [8.443, 6.073, 8.014], [6.638, 6.052, 12.416], [6.106, 0.74, 12.19], [9.724, 2.888, 8.495], [2.887, 0.908, 8.2], [4.263, 3.494, 7.167], [10.034, 6.24, 6.004], [0.737, 9.476, 10.234], [10.258, 0.813, 12.016], [4.219, 4.968, 6.501], [9.402, 6.444, 10.655], [3.419, 1.822, 9.413], [4.561, 5.797, 10.868], [0.904, 6.844, 12.443], [7.697, 0.242, 6.025], [9.827, 2.256, 11.341], [8.454, 5.959, 6.381], [9.499, 1.921, 9.78], [1.993, 3.692, 11.156], [5.215, 5.212, 12.238], [3.634, 6.554, 8.362], [2.22, 6.694, 6.198], [6.734, 2.126, 9.989], [1.938, 1.7, 7.113], [7.77, 4.581, 5.79], [6.352, 8.117, 6.284], [4.83, 7.526, 6.14], [7.587, 4.615, 10.03], [6.051, 0.781, 10.61], [8.05, 9.378, 15.69], [3.028, 2.708, 6.411], [8.904, 8.791, 9.179], [8.863, 5.453, 9.466], [8.655, 2.882, 7.308], [8.409, 2.853, 11.901], [3.441, 7.668, 13.216], [3.007, 3.827, 12.354], [2.247, 2.239, 10.417], [7.162, 3.354, 10.947], [7.491, 9.409, 8.668], [9.236, 10.458, 5.581], [0.541, 7.594, 8.099], [0.272, 9.805, 11.748], [6.641, 9.567, 5.552], [3.904, 3.24, 8.76], [10.012, 4.357, 9.13], [6.684, 9.938, 9.957], [6.643, 8.289, 7.867], [3.268, 6.192, 9.948], [7.489, 5.915, 13.802], [1.644, 9.358, 12.507], [7.672, 0.173, 7.659], [9.62, 8.705, 12.104], [0.144, 10.117, 7.866], [0.609, 8.67, 5.698], [5.844, 3.1, 6.996], [0.024, 8.908, 8.947], [0.727, 7.261, 6.498], [7.322, 1.73, 5.473], [9.822, 7.063, 12.114], [0.429, 3.41, 11.633], [2.174, 4.979, 10.128], [1.306, 0.767, 5.941], [0.179, 10.134, 6.236], [2.221, 7.813, 12.216], [0.671, 2.4, 7.914], [8.96, 6.528, 13.369], [3.73, 6.478, 6.765], [7.495, 7.1, 5.738], [4.48, 0.879, 10.164], [7.357, 3.101, 6.379], [2.764, 7.156, 15.983], [4.007, 4.953, 19.691], [6.977, 6.53, 22.895], [1.618, 5.224, 19.748], [6.679, 6.848, 14.897], [8.125, 1.281, 23.323], [9.405, 1.428, 19.741], [8.451, 3.032, 21.51], [6.832, 1.253, 18.842], [9.663, 8.279, 19.662], [2.875, 4.777, 23.321], [0.477, 3.028, 21.317], [0.438, 8.28, 23.276], [2.964, 2.223, 18.625], [7.76, 0.651, 16.935], [8.126, 8.279, 23.323], [7.993, 2.794, 19.236], [5.726, 3.033, 21.311], [4.4, 7.094, 14.865], [5.351, -0.394, 19.163], [8.734, 6.59, 19.028], [6.977, 3.031, 22.897], [2.881, 8.284, 23.32], [5.684, 8.282, 23.264], [4.317, 8.283, 21.79], [3.924, 2.048, 16.964], [9.568, 8.281, 21.801], [2.88, 1.281, 23.319], [5.08, 8.918, 15.323], [3.196, 3.031, 21.502], [3.912, 9.946, 17.686], [1.266, 9.058, 17.764], [7.013, 7.631, 18.891], [3.201, 6.531, 21.51], [6.439, 9.728, 17.545], [4.316, 1.283, 21.79], [6.98, 10.029, 22.896], [0.436, 1.282, 23.278], [9.568, 1.282, 21.802], [1.73, 3.029, 22.9], [0.107, -0.301, 19.014], [5.123, 6.815, 17.191], [8.449, 6.534, 21.505], [5.68, 4.782, 23.267], [1.73, 6.531, 22.901], [5.727, 6.529, 21.309], [0.479, 6.534, 21.316], [4.35, 1.247, 19.73], [3.2, 10.034, 21.503], [3.354, 0.96, 14.49], [8.679, 6.762, 17.064], [1.735, 10.03, 22.902], [4.389, 8.187, 19.575], [5.523, 6.235, 19.124], [7.162, 4.944, 19.137], [6.328, 1.244, 15.592], [9.573, 0.12, 17.43], [0.432, 4.785, 23.268], [8.301, 2.722, 17.295], [8.123, 4.784, 23.32], [4.314, 4.78, 21.792], [2.952, 8.128, 17.748], [5.684, 1.284, 23.264], [7.715, 4.469, 14.457], [1.907, 6.683, 18.668], [4.533, 0.382, 15.884], [9.917, 4.962, 19.637], [8.453, 10.031, 21.511], [0.479, 10.03, 21.321], [5.728, 10.03, 21.31], [7.008, 7.966, 16.637], [9.564, 4.784, 21.796], [1.77, 5.099, 16.342], [3.664, 0.385, 12.428], [4.642, 5.322, 13.762], [5.92, 3.908, 16.356], [1.605, 0.961, 18.946], [2.671, 3.238, 14.533], [6.21, 2.455, 13.788], [5.862, 3.723, 11.867], [1.832, 3.86, 18.399], [7.046, 9.238, 13.194], [10.206, 8.538, 16.16], [9.564, 4.442, 15.944]]}, "run_times": ["melt and quench of 2 cells with the learned potential PET-MAD, 64 runs (156 atoms): 1,989 to 6,281 s each on 4 vCPUs (AMD EPYC, Intel Xeon).", "r²SCAN relaxation, 124 runs (156 atoms): 122 to 889 s each on 16 vCPUs (AMD EPYC, Intel Xeon).", "HSE06 single point, 4 runs (156 atoms): 450 to 810 s each on 16 vCPUs (AMD EPYC, Intel Xeon)."]}